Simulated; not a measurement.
{"formula": "KCoCrF6", "space_group": "P-1", "property": "band gap", "method": {"name": "HSE06, without phonons or spin–orbit coupling", "program": "dft", "known_error": "In our tests on 44 magnetic insulators of 3d metals, HSE06 missed the measured gap, mostly an edge of absorption, by 0.7 eV on average, and was usually too wide."}, "notes": ["Excitations within a partly filled d shell can absorb light far below this gap.", "Coordinates of k are in the reciprocal axes of the conventional cell.", "The remaining notes are on the crystal's structure and ground state.", "The crystal's structure is within 0.1 Å of space group C2/m.", "r²SCAN+U can choose the wrong magnetic order, or give one to a crystal that really has none.", "With a U, an order of the d orbitals can distort a crystal far more than it really does."], "caution": "The crystal's structure or ground state is in some doubt; see the notes after the results.", "structure": {"cell": {"a": 7.246, "b": 7.272, "c": 7.272, "alpha": 60.24, "beta": 60.87, "gamma": 60.93}, "sites": [["K", "2i", 0.3488, 0.3305, 0.3335], ["Co", "1a", 0, 0, 0], ["Co", "1d", 0.5, 0, 0], ["Cr", "1b", 0, 0, 0.5], ["Cr", "1c", 0, 0.5, 0], ["F", "2i", 0.0503, 0.096, 0.6664], ["F", "2i", 0.0539, 0.6654, 0.0942], ["F", "2i", 0.0731, 0.6921, 0.692], ["F", "2i", 0.3082, 0.3304, 0.9456], ["F", "2i", 0.3087, 0.9472, 0.3317], ["F", "2i", 0.3264, 0.9229, 0.9188]], "relaxed_in": "r²SCAN+U (U = 2.3 eV on Co and 1 eV on Cr)", "starting_structure": "a calculated one from the Alexandria database"}, "values": {"band_gap_eV": 4.15, "gap_type": "direct", "valence_top_at": "Γ", "conduction_bottom_at": "Γ", "least_direct_gap_eV": 4.15, "sizes_of_the_largest_moments_within_atomic_spheres_μB": {"Co": 2.64, "Cr": 2.42}}, "ground_state": {"method": "r²SCAN+U", "program": "dft", "energy_above_hull_meV_per_atom": 24, "band_gap_eV": 3.03, "magnetic_order": "ferrimagnetic", "kind_of_order_is_decided_in_this_method": false}, "notes_on_the_results": {"notes": ["Both edges belong to the spin of the negative moments.", "The valence bands are as high at the zone-boundary point k = (0, 0.5, 0.5), to within 0.01 eV.", "The remaining notes are on the crystal's structure and ground state.", "The crystal's relaxation moved far from the starting structure.", "The crystal's relaxation began in space group Imma with 18 atoms in the primitive cell, and didn't keep that symmetry.", "The magnetic order is undecided, since the lowest states are too close to rank with confidence. Its opposed Co and Cr moments are equal, as in an antiferromagnet, and it counts as ferrimagnetic only because no symmetry relates their sites.", "In rougher runs, whose k-points may differ, another magnetic order lies only 0.5 meV per Co or Cr atom above the one that is given, and has a gap in r²SCAN+U that is about 0.4 eV narrower."]}, "run_times": {"this_property": ["HSE06 single point with band energies (18 atoms, 3×3×3 k-mesh, bands at 7 k-points, spin-polarised): 2.2 min on 16 vCPUs (Intel Xeon)."]}}